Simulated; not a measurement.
{"material": "amorphous SiO₂/largely crystalline HfO₂ with an oxide layer of 50% Li and 50% U", "family": "dipole layers between amorphous silica and largely crystalline hafnia", "design": {"dopant": "Li", "codopant": "U", "share": 50}, "added_cations_1e14_per_cm2": {"Li": 3.63, "U": 3.63}, "method": "Learned potentials made this structure. NEP89 quenched the two films, and PET-MAD relaxed them, and then, with every mass set to 25 u, melted the middle of the stack at 5000 K, held it at 3200 K for 4.5 ps, cooled it to 1400 K in 9 ps and then to 100 K, and relaxed it. r²SCAN at 500 eV (PAW, Γ point, dipole correction) then relaxed it for up to 12 steps, towards 0.12 eV/Å. Atoms tagged 0 stayed where the potentials put them, and those tagged 2 moved as one body. The undoped stacks' and crystalline oxides' values were calculated beforehand in the DFT code, with the same PAW files. A threshold shift is the vacuum step of a blank, which is the same stack with a layer of HfO₂, less this stack's.", "check_against_measurements": "This method missed its check: for six elements, differences between mean shifts were 0.32 V off, where 0.25 was allowed and predicting no change gives 0.44. That supports a large change's direction, and not its size. The other quantities are unchecked. No measured shift was compared for Li. No measured shift was compared for U.", "limits": "There is no silicon channel, gate metal or fixed charge, and the layer was put at the interface by hand. The potentials have no explicit long-range electrostatics. PET-MAD's energies favour large dipoles more than r²SCAN's do, so it probably exaggerates differences between layers. The slab's free faces can set its gap. The melt's height is fixed by an assumed volume for each oxide, which the added thickness mostly repeats.", "note": "This is one small glass. Its step scatters from glass to glass by 0.6 to 1.2 V, depending on the layer, so only the mean of many is a prediction. A state's shares are as the DFT code divides it among the atoms, and another division would give other shares.", "zero_of_the_shifts": "The blank only adds HfO₂ to HfO₂, which should shift nothing, yet its vacuum step lies 0.26 ± 0.05 V from that of the stack with no layer, for an unknown cause. So the zero of these shifts is unsure by about that much, and those from the blank were mostly more negative than the measured ones.", "threshold_shift_of_all_cells_V": {"mean": -0.603, "standard_error": 0.077, "cells": 122, "mean_from_the_stack_with_no_layer": -0.338}, "r2SCAN": {"vacuum_step_hafnia_less_silica_eV": -0.247, "slab_gap_eV": 1.231, "highest_filled_state_shares": {"O": 0.95, "Si": 0.0, "Hf": 0.05, "U": 0.0, "Li": 0.0}, "lowest_empty_state_shares": {"O": 0.11, "Si": 0.0, "Hf": 0.0, "U": 0.89, "Li": 0.0}, "threshold_shift_V": -0.729, "largest_force_left_eV_per_angstrom": 0.087, "dopants": {"Li": {"effective_coordination_number": 3.22, "oxygen_bond_angstrom": 1.995, "share_of_its_oxygens_on_Si": 0.25, "share_of_its_oxygens_on_Hf": 0.33}, "U": {"effective_coordination_number": 3.64, "oxygen_bond_angstrom": 1.951, "share_of_its_oxygens_on_Si": 0.07, "share_of_its_oxygens_on_Hf": 0.47}}, "Si_O_Si_bridges": 44, "oxygens_on_one_Si": 8, "O_O_bonds": 0}, "structure_from_the_learned_potentials": {"cell_angstrom": [10.5, 10.5, 29.0], "elements": "O O O O O O Si O Si Si Si O O O O O Si Si Si O O O O O O Si Si Si O O O Si O O O O Si O O O O Si O O O O Si Si O O Si Si O O Si O O O O O Si Si Si Si O O O Si O O O Si O O Hf O O Hf O Hf O O O Hf O Hf O O O O Hf O Hf Hf Hf Hf O O O O O O Hf O O O Hf O Hf O O O O Hf O O Hf Hf O O O Hf O O Hf O Hf O O O Hf Hf O O O Hf Hf O O O O Hf O O U O Li O O O U O O O O U O Li O Li O U O Li O O", "tags": "1011100110110100010100100110001000010111100100001000111100111110010101012111221222212211122121112112112221111211222212122112211221112212211122211111111111111111111111", "positions_angstrom": [[8.312, 2.578, 9.898], [5.072, 6.774, 6.4], [5.549, 5.71, 9.805], [8.316, 4.343, 11.652], [1.296, 8.191, 11.821], [7.881, 7.636, 6.063], [1.552, 8.604, 6.405], [5.766, 8.072, 10.8], [3.927, 5.522, 9.728], [4.148, 9.952, 6.238], [8.244, 10.375, 11.492], [3.321, 6.798, 10.563], [2.979, 3.093, 6.307], [2.594, 2.667, 12.143], [3.766, 5.393, 8.13], [9.77, 1.144, 8.495], [4.413, 2.364, 6.539], [6.398, 8.074, 12.315], [8.202, 1.289, 8.898], [3.03, 4.256, 10.266], [1.189, 4.68, 7.889], [5.832, 3.13, 6.231], [1.944, 0.172, 12.146], [2.469, 7.542, 7.27], [9.342, 5.638, 5.342], [1.803, 6.821, 11.133], [3.199, 1.166, 11.828], [9.357, 4.074, 5.788], [6.7, 7.83, 8.254], [0.802, 9.751, 7.269], [0.931, 6.637, 9.808], [0.252, 5.694, 8.75], [4.373, 0.968, 5.69], [9.897, 6.681, 7.75], [2.63, 5.498, 5.807], [7.924, 6.654, 10.272], [3.447, 0.871, 8.692], [0.361, 3.308, 11.003], [0.77, 9.839, 9.837], [0.153, 3.976, 13.847], [1.997, 5.708, 15.582], [7.42, 2.819, 6.511], [1.883, 1.278, 8.509], [7.855, 10.342, 14.463], [0.444, 3.66, 5.7], [4.423, 2.023, 8.127], [1.805, 4.212, 6.432], [0.62, 0.262, 8.508], [5.521, 8.678, 13.509], [3.784, 10.035, 7.83], [9.432, 7.019, 6.209], [6.34, 7.835, 6.677], [4.492, 1.014, 12.775], [9.611, 4.826, 9.444], [6.461, 7.084, 9.703], [1.627, 5.427, 12.06], [8.34, 2.939, 5.102], [7.462, 1.465, 7.444], [5.7, 5.975, 15.469], [3.676, 0.829, 10.3], [1.876, 3.895, 11.388], [8.224, 6.021, 11.746], [1.797, 5.479, 17.162], [3.541, 6.37, 6.855], [8.438, 3.956, 7.186], [7.868, 0.038, 9.886], [2.795, 9.296, 5.533], [9.332, 3.69, 10.499], [5.598, 9.187, 6.113], [9.866, 10.311, 11.912], [0.24, 7.899, 5.666], [0.845, 9.724, 11.444], [7.848, 3.033, 21.879], [6.402, 1.599, 19.594], [8.643, 10.028, 16.374], [4.302, 8.166, 16.548], [7.847, 10.034, 21.88], [4.009, 1.28, 22.377], [6.487, 8.344, 19.971], [1.343, 6.529, 23.472], [7.891, 1.282, 23.837], [10.375, 6.531, 22.078], [10.374, 3.03, 22.08], [7.429, 6.411, 16.488], [2.638, 4.779, 23.848], [1.344, 3.029, 23.472], [9.23, 4.516, 20.236], [8.726, 5.157, 15.49], [5.943, 10.066, 18.279], [7.891, 4.781, 23.835], [6.598, 3.028, 23.466], [3.755, 8.136, 20.091], [9.261, 4.78, 22.364], [7.834, 3.061, 19.797], [0.397, 3.378, 19.259], [2.16, 10.39, 19.817], [0.197, 1.279, 23.892], [6.874, 4.156, 17.126], [8.659, 9.804, 18.381], [5.451, 1.278, 23.898], [4.422, 3.036, 17.866], [9.434, 1.72, 15.428], [1.344, 10.028, 23.472], [0.197, 4.78, 23.894], [2.597, 6.532, 21.891], [6.944, 6.532, 12.647], [4.971, 4.772, 18.578], [3.95, 5.137, 20.22], [10.136, 8.19, 18.437], [10.374, 10.029, 22.081], [8.673, 6.663, 18.128], [8.852, 1.302, 20.313], [5.122, 10.029, 22.085], [6.598, 6.528, 23.466], [2.638, 1.282, 23.849], [5.45, 8.278, 23.897], [2.326, 6.492, 19.813], [9.261, 1.28, 22.365], [9.07, 8.084, 20.26], [2.596, 3.034, 21.889], [7.848, 6.533, 21.879], [7.551, 6.657, 19.815], [4.121, 5.766, 13.461], [2.639, 8.281, 23.846], [4.01, 8.279, 22.375], [3.257, 5.819, 17.905], [4.928, 8.41, 18.497], [5.451, 4.779, 23.897], [7.89, 8.28, 23.834], [3.833, 1.072, 20.235], [7.439, 10.266, 19.818], [4.719, 1.203, 18.478], [0.196, 8.278, 23.894], [5.122, 3.029, 22.085], [1.146, 4.043, 17.507], [6.598, 10.028, 23.467], [9.262, 8.279, 22.364], [6.606, 4.724, 19.82], [1.13, 1.514, 19.494], [9.596, 6.425, 12.412], [5.122, 6.528, 22.083], [4.009, 4.779, 22.376], [2.596, 10.035, 21.89], [1.309, 4.879, 20.098], [4.066, 7.083, 14.817], [6.707, 2.759, 14.371], [5.557, 4.491, 14.285], [1.207, 8.562, 19.657], [0.977, 6.644, 17.98], [2.764, 8.339, 14.41], [0.092, 5.728, 14.248], [10.396, 7.401, 14.78], [3.305, 10.175, 18.137], [7.664, 8.302, 16.129], [10.422, 9.276, 16.766], [8.145, 2.989, 16.165], [9.102, 2.956, 18.149], [7.351, 2.915, 12.544], [7.613, 1.115, 12.305], [3.202, 9.711, 16.17], [5.998, 6.616, 18.145], [6.046, 0.572, 14.184], [4.739, 0.463, 15.54], [9.345, 0.962, 13.642], [7.269, 1.208, 16.641], [7.727, 8.978, 12.072]]}, "structure_after_r2SCAN": {"cell_angstrom": [10.5, 10.5, 29.0], "elements": "O O O O O O Si O Si Si Si O O O O O Si Si Si O O O O O O Si Si Si O O O Si O O O O Si O O O O Si O O O O Si Si O O Si Si O O Si O O O O O Si Si Si Si O O O Si O O O Si O O Hf O O Hf O Hf O O O Hf O Hf O O O O Hf O Hf Hf Hf Hf O O O O O O Hf O O O Hf O Hf O O O O Hf O O Hf Hf O O O Hf O O Hf O Hf O O O Hf Hf O O O Hf Hf O O O O Hf O O U O Li O O O U O O O O U O Li O Li O U O Li O O", "tags": "1011100110110100010100100110001000010111100100001000111100111110010101012111221222212211122121112112112221111211222212122112211221112212211122211111111111111111111111", "positions_angstrom": [[8.318, 2.586, 9.882], [5.072, 6.774, 6.4], [5.562, 5.701, 9.79], [8.322, 4.33, 11.643], [1.325, 8.171, 11.816], [7.881, 7.636, 6.063], [1.552, 8.604, 6.405], [5.774, 8.053, 10.815], [3.94, 5.514, 9.728], [4.148, 9.952, 6.238], [8.284, 10.362, 11.492], [3.325, 6.79, 10.54], [2.979, 3.093, 6.307], [2.644, 2.64, 12.129], [3.766, 5.393, 8.13], [9.77, 1.144, 8.495], [4.413, 2.364, 6.539], [6.429, 8.067, 12.324], [8.202, 1.289, 8.898], [3.06, 4.233, 10.253], [1.189, 4.68, 7.889], [5.832, 3.13, 6.231], [2.013, 0.142, 12.132], [2.469, 7.542, 7.27], [9.342, 5.638, 5.342], [1.813, 6.795, 11.133], [3.276, 1.139, 11.842], [9.357, 4.074, 5.788], [6.7, 7.83, 8.254], [0.802, 9.751, 7.269], [0.938, 6.63, 9.804], [0.252, 5.694, 8.75], [4.373, 0.968, 5.69], [9.897, 6.681, 7.75], [2.63, 5.498, 5.807], [7.938, 6.64, 10.257], [3.447, 0.871, 8.692], [0.388, 3.287, 10.981], [0.803, 9.832, 9.829], [0.158, 3.873, 13.804], [2.014, 5.648, 15.569], [7.42, 2.819, 6.511], [1.883, 1.278, 8.509], [7.877, 10.241, 14.391], [0.444, 3.66, 5.7], [4.423, 2.023, 8.127], [1.805, 4.212, 6.432], [0.62, 0.262, 8.508], [5.562, 8.667, 13.533], [3.784, 10.035, 7.83], [9.432, 7.019, 6.209], [6.34, 7.835, 6.677], [4.597, 0.989, 12.759], [9.622, 4.813, 9.439], [6.472, 7.079, 9.711], [1.65, 5.391, 12.042], [8.34, 2.939, 5.102], [7.462, 1.465, 7.444], [5.731, 5.924, 15.434], [3.711, 0.82, 10.291], [1.907, 3.86, 11.377], [8.252, 6.011, 11.732], [1.838, 5.37, 17.152], [3.541, 6.37, 6.855], [8.438, 3.956, 7.186], [7.883, 0.037, 9.886], [2.795, 9.296, 5.533], [9.35, 3.681, 10.5], [5.598, 9.187, 6.113], [9.911, 10.277, 11.905], [0.24, 7.899, 5.666], [0.893, 9.709, 11.438], [7.939, 2.886, 21.884], [6.479, 1.468, 19.597], [8.684, 9.9, 16.349], [4.34, 8.107, 16.58], [7.939, 9.887, 21.884], [4.101, 1.132, 22.381], [6.549, 8.224, 19.976], [1.435, 6.381, 23.476], [7.983, 1.134, 23.841], [10.467, 6.383, 22.082], [10.466, 2.883, 22.084], [7.447, 6.324, 16.477], [2.73, 4.632, 23.852], [1.436, 2.881, 23.477], [9.332, 4.335, 20.215], [8.752, 5.043, 15.477], [6.016, 9.955, 18.283], [7.982, 4.634, 23.839], [6.69, 2.881, 23.471], [3.807, 7.997, 20.088], [9.353, 4.632, 22.369], [7.886, 2.926, 19.829], [0.446, 3.245, 19.217], [2.23, 10.272, 19.832], [0.289, 1.132, 23.897], [6.889, 4.07, 17.061], [8.691, 9.69, 18.34], [5.543, 1.131, 23.902], [4.505, 2.915, 17.884], [9.427, 1.626, 15.457], [1.436, 9.881, 23.477], [0.289, 4.633, 23.898], [2.689, 6.385, 21.895], [6.984, 6.527, 12.642], [5.023, 4.662, 18.573], [4.033, 5.02, 20.215], [10.195, 8.074, 18.419], [10.465, 9.881, 22.086], [8.711, 6.565, 18.098], [8.932, 1.161, 20.299], [5.214, 9.882, 22.089], [6.69, 6.38, 23.47], [2.73, 1.135, 23.853], [5.542, 8.13, 23.902], [2.392, 6.339, 19.83], [9.353, 1.132, 22.369], [9.139, 7.951, 20.242], [2.688, 2.886, 21.894], [7.94, 6.386, 21.884], [7.614, 6.548, 19.817], [4.123, 5.824, 13.42], [2.73, 8.134, 23.851], [4.102, 8.131, 22.379], [3.301, 5.669, 17.888], [4.984, 8.309, 18.511], [5.543, 4.631, 23.902], [7.982, 8.133, 23.838], [3.913, 0.94, 20.25], [7.515, 10.142, 19.831], [4.785, 1.085, 18.504], [0.288, 8.13, 23.899], [5.214, 2.882, 22.089], [1.157, 3.934, 17.451], [6.69, 9.88, 23.471], [9.353, 8.132, 22.368], [6.692, 4.598, 19.778], [1.202, 1.387, 19.446], [9.642, 6.377, 12.382], [5.214, 6.381, 22.087], [4.101, 4.631, 22.38], [2.688, 9.888, 21.895], [1.405, 4.703, 20.059], [4.091, 7.084, 14.831], [6.742, 2.695, 14.371], [5.513, 4.55, 14.176], [1.252, 8.483, 19.621], [1.027, 6.527, 17.986], [2.774, 8.361, 14.522], [0.099, 5.616, 14.234], [10.377, 7.272, 14.783], [3.372, 10.068, 18.153], [7.674, 8.215, 16.088], [10.45, 9.152, 16.715], [8.139, 2.902, 16.139], [9.068, 2.805, 18.088], [7.308, 2.873, 12.491], [7.715, 1.112, 12.323], [3.054, 9.55, 16.207], [6.056, 6.509, 18.133], [6.088, 0.516, 14.315], [4.636, 0.44, 15.454], [9.352, 0.949, 13.622], [7.112, 1.068, 16.434], [7.754, 8.96, 12.04]]}, "run_times": ["melt and quench of 2 cells with the learned potential PET-MAD, 64 runs (166 atoms): 2,204 to 5,526 s each on 4 vCPUs (AMD EPYC, Intel Xeon).", "r²SCAN relaxation, 127 runs (166 atoms): 460 to 5,782 s each on 16 vCPUs (AMD EPYC, Intel Xeon).", "HSE06 single point, 4 runs (166 atoms): 668 to 1,312 s each on 16 vCPUs (AMD EPYC, Intel Xeon)."]}